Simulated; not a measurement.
{"fragment": "Al(CH3)Cp", "formula": "AlC6H8", "abbreviations": {"Cp": "cyclopentadienyl, C5H5"}, "face": "Al₃Sc(111)", "about": "Part of a network of reactions for the thermal atomic layer deposition of Al3Sc on itself. The slab was cut from the crystal at rev-vdW-DF2's lattice (a = 4.094 Å), and is 7.3 Å thick, with its lowest 50% of atoms held and Al and Sc outermost. In rev-vdW-DF2 it had the lowest surface energy of 9 endings of 5 low-index faces that aren't polar, each in its smallest cell, at chemical potentials midway between those of the film's equilibria with its two neighbouring solids. In rev-vdW-DF2's tests of this slab with Cl, CO and an adatom, a finer k-mesh than the energies' moved an energy of adsorption by up to 0.03 eV (2.3%), a wider cell (where the site was the same) by 0.04 eV (2.8%), and more held layers by 0.11 eV (7.6%), where the percentages are of those energies' mean size.", "method": "Plane-wave PAW DFT. rev-vdW-DF2 made the structures and vibrations, from starts that learned potentials proposed, and r²SCAN+rVV10, optB88-vdW and RPBE are single points on those structures. optB88-vdW is close kin to rev-vdW-DF2, so their agreement shows little, and RPBE has no dispersion, so it binds large fragments too weakly. A star marks what is adsorbed. Each fragment is alone in its cell on a clean face, where a film that grows is crowded and rough. Energies are electronic, with no zero-point energy unless they say so. The slab is Al48Sc16, with its lowest 32 atoms held, in a cell of 1.16 nm² by 25 Å, with a dipole correction. Its k-mesh is 2×2 shifted for structures and 3×3 shifted for energies, which are extrapolated from a Gaussian smearing of 0.2 eV. Each energy had a search for lower electronic states. rev-vdW-DF2's also tested for a magnet, and the other methods have spin only where it found one. Free molecules and solids were relaxed in rev-vdW-DF2 too, in cells and meshes of their own, and each method has one cutoff for them and the slab. Atoms count as bonded within 1.22 times the sum of their covalent radii plus 0.1 Å, and hollows of different stacking aren't told apart. Wavenumbers are with the slab held still, so by the reduced mass the stretch of a bond to one of its atoms is too low, by up to about half where that atom is much the lighter.", "search": "The learned potential PET-MAD relaxed 112 starts, which were made by docking it at random sites. It then tried 96 changes to the lowest. Another learned potential relaxed 144 more starts. DFT relaxed 5 of the proposed structures.", "known_errors": ["Against 9 binding energies of H, O and small molecules on Ru, Rh and Ir, derived from measurements, the mean absolute error was 0.33 eV (29% of the mean size) in rev-vdW-DF2, 0.49 (43%) in r²SCAN+rVV10, 0.33 (29%) in optB88-vdW and 0.29 (25%) in RPBE. In rev-vdW-DF2, all of them were too strong. RPBE's error is mostly that of NH₃ and two alkanes, which it binds too weakly or not at all. In rev-vdW-DF2, 7 differences between them of over 0.2 eV (0.61 on average) were 25% off, and 100% had the right sign. So rev-vdW-DF2 missed our pass mark (0.2 eV and 25%, with differences under 50% off and 85% right in sign). Trends between faces are barely tested. No measured case had a halogen, a precursor or a large ligand, or was on Mo or a compound.", "In all 26 whole reactions that were checked against tabulated enthalpies (of metal halides, carbonyls and RuO₄), all four methods put the way from the gaseous precursor to the film too far uphill, by a mean 1.6 to 1.9 eV a molecule (47% to 57% of the mean size). Their spread doesn't show this error, and how it's shared among the steps is unknown.", "A random 75 early fragments were searched again, about three times as hard and from another seed. In rev-vdW-DF2 that found a state over 0.1 eV lower (3% of a mean formation energy) in 6 of them, by at most 0.8 eV. The larger ones among them had had about 50 to 65 starts on PET-MAD, where later ones have 112."], "first_starts_that_became_something_else_on_PET-MAD": {"Al(Cp)* + CH3*": 4, "Al(CH3)* + (Cp)*": 2, "Al(cyclo[CCHCHCHCH])(CH3)* + H*": 1}, "formation_energy_eV": {"reaction": "Al(solid) + 6 CH4(g) → Al(CH3)(Cp)* + 8 H2(g)", "rev-vdW-DF2": 5.33, "r²SCAN+rVV10": 6.1, "optB88-vdW": 5.15, "RPBE": 7.05, "range": "1.90 eV, 32% of their mean size (0.95 eV without RPBE)", "signs": "agree"}, "in_rev-vdW-DF2": {"bonded": "Al to 2 Al and 1 Sc; C to 1 Sc", "bonds_to_the_slab_Å": {"Al1–Al(s)": [2.59, 2.81], "Al1–Sc(s)": [2.84], "C10–Sc(s)": [2.74]}, "own_bonds_Å": {"Al1–C2": 2.0, "Al1–C6": 2.08, "C6–C8": 1.45, "C8–C10": 1.4, "C10–C12": 1.43, "Al1–C14": 2.53, "C6–C14": 1.47, "C12–C14": 1.39}, "bader_charge_e": -0.46, "bader_charges_e": {"Al1": 1.08, "C2": -0.75, "C6": -0.51, "C8": -0.08, "C10": -0.17, "C12": -0.05, "C14": -0.13}, "work_function_eV": {"clean": 4.43, "with_it": 4.02}, "d_band_centre_of_the_bonded_atoms_when_clean_eV": 1.95, "largest_move_of_a_slab_atom_Å": 0.25, "wavenumbers_cm-1": "44 58 78 89 103 116 130 159 194 198 223 394 564 585 606 619 641 703 744 763 811 816 856 893 965 979 1023 1056 1096 1214 1222 1296 1353 1367 1391 1396 1455 2829 2935 2984 2997 3033 3114 3121 3131", "poses_and_their_eV_above_it_on_the_structures_mesh": [["Al to 2 Al and 1 Sc; C to 1 Sc", 0.0], ["Al to 2 Al and 1 Sc; C to 1 Sc", 0.17]], "structure_Å": "Al1 0.00 0.00 2.01; C2 -0.42 1.78 2.82; H3 -1.29 1.62 3.49; H4 0.43 2.13 3.43; H5 -0.72 2.65 2.20; C6 0.50 -1.41 3.46; H7 -0.34 -1.27 4.15; C8 0.79 -2.71 2.88; H9 0.05 -3.50 2.73; C10 2.16 -2.80 2.67; H11 2.69 -3.71 2.35; C12 2.78 -1.59 3.12; H13 3.84 -1.37 3.07; C14 1.79 -0.75 3.63; H15 1.96 0.22 4.10; Sc(s) -0.40 1.90 -0.07; Al(s) -1.90 -0.61 0.02; Al(s) 1.16 -0.54 -0.24; Sc(s) 2.47 -3.07 -0.04"}, "run_times": ["a search for a fragment's poses with the learned potential PET-MAD (79 atoms): 853 s on 16 vCPUs (AMD EPYC).", "relaxations with a learned potential, and not DFT (79 atoms): 33 s on one shared H100.", "rev-vdW-DF2 relaxation of a slab, 6 runs (64 to 79 atoms): 17 to 380 s each on 16 vCPUs (AMD EPYC).", "rev-vdW-DF2 single point on a slab, with a search for lower electronic states, 3 runs (64 to 79 atoms): 14 to 222 s each on 16 vCPUs (AMD EPYC).", "r²SCAN+rVV10 single point on a slab, with a search for lower electronic states, 2 runs (64 to 79 atoms): 59 to 81 s each on 16 vCPUs (AMD EPYC).", "optB88-vdW single point on a slab, with a search for lower electronic states, 2 runs (64 to 79 atoms): 23 to 37 s each on 16 vCPUs (AMD EPYC).", "RPBE single point on a slab, with a search for lower electronic states, 2 runs (64 to 79 atoms): 12 to 38 s each on 16 vCPUs (AMD EPYC).", "rev-vdW-DF2 force constants of an adsorbate by finite differences in the DFT code, 3 runs (79 atoms): 309 to 425 s each on 16 vCPUs (AMD EPYC)."]}